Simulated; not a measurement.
{"formula": "BaSrBiF2", "space_group": "I4mm", "property": "relaxed structure and formation energy", "method": {"name": "r²SCAN+rVV10", "program": "our DFT code"}, "notes": ["A learned potential took the relaxation's first steps, and DFT finished it. No distortion of lower symmetry was looked for, except any that an order of spins or orbitals brings, so the crystal may be unstable against one.", "The values with spin–orbit coupling rest on a further run, with no atom moved. All the others leave it out. In our tests on six compounds, our DFT code and VASP differed by 0.01 eV per atom on average in the coupling's effect on the formation energy.", "The hull is built from a list of measured and predicted phases of these elements, in the same method. Most of those were relaxed by a learned potential and then loosely by DFT, which in a few left the potential's cell as it was.", "Without spin–orbit coupling, which lowers free atoms of Tl, Pb, Bi and Po, the cohesive energy is too high.", "The states at the Fermi level are averaged over about 0.1 eV.", "The formation energy is relative to bcc Ba, fcc Sr (ferromagnetic in r²SCAN+rVV10, unlike the real metal; the moments lower that metal by about 8 meV per Sr atom), rhombohedral Bi and F₂ molecules.", "Our list of phases has no other structure of this formula, so none was compared."], "structure": {"cell": {"a": 4.145, "c": 14.808}, "sites": [["Ba", "2a", 0, 0, 0], ["Sr", "2a", 0, 0, 0.3009], ["Bi", "2a", 0, 0, 0.6554], ["F", "4b", 0, 0.5, 0.3918]], "relaxed_in": "r²SCAN+rVV10", "before_relaxation": {"source": "a calculated one from the Alexandria database", "space_group": "I4mm", "cell": {"a": 4.217, "c": 15.072}, "sites": [["Ba", "2a", 0, 0, 0], ["Sr", "2a", 0, 0, 0.3014], ["Bi", "2a", 0, 0, 0.6544], ["F", "4b", 0, 0.5, 0.391]]}}, "values": {"formation_energy_eV_per_atom": -2.973, "energy_above_hull_meV_per_atom": 40, "cohesive_energy_eV_per_atom": 4.67, "band_gap_eV": 0.0, "states_at_fermi_level_per_eV_per_atom": 0.16, "unenhanced_sommerfeld_coefficient_mJ_per_K2_per_mol_of_atoms": 0.38, "density_g_per_cm3": 6.16, "volume_Å3_per_atom": 25.44, "magnetic_order": "none", "formation_energy_with_spin_orbit_eV_per_atom": -2.985, "band_gap_with_spin_orbit_eV": 0.0, "states_at_fermi_level_with_spin_orbit_per_eV_per_atom": 0.16, "dimensions_of_bonding": 3, "is_polar": true, "nearest_neighbours_Å": {"Sr–F": 2.47, "Ba–F": 2.62, "Sr–Bi": 3.64}, "neighbours": {"Ba": "4 F at 2.62 Å and 4 Bi at 3.73 Å", "Sr": "4 F at 2.47 Å and 4 Bi at 3.64 Å", "Bi": "4 Sr at 3.64 Å and 4 Ba at 3.73 Å", "F": "2 Sr at 2.47 Å and 2 Ba at 2.62 Å"}, "lowest_mixture_of_other_formulas": [{"formula": "SrF2", "space_group": "Fm-3m", "share_of_atoms": 0.6, "formation_energy_eV_per_atom": -4.284, "structure_is_from": "the Materials Project"}, {"formula": "Ba11Bi10", "space_group": "Immm", "share_of_atoms": 0.323, "formation_energy_eV_per_atom": -1.142, "structure_is_by_analogy": true}, {"formula": "Ba2Bi3", "space_group": "Immm", "share_of_atoms": 0.077, "formation_energy_eV_per_atom": -0.952, "structure_is_from": "the Materials Project"}], "energy_above_that_mixture_meV_per_atom": 40}, "notes_on_the_results": {"notes": ["Through its 4 F, Ba shares edges with 4 Sr, and corners with 4 Ba (Ba–F–Ba 105°). Through its 4 F, Sr shares edges with 4 Ba, and corners with 4 Sr (Sr–F–Sr 114°). That count leaves out Bi.", "No moments survive from a start with parallel spins."], "on_the_method": {"known_error": "On compounds with a large volume per atom in our tests, it missed measured formation enthalpies by 0.06 eV per atom and volumes by 1.7% on average. Its competing phases and elements may have used any of our builds. Put on one zero, their energies agreed within 0.13 meV per atom in nine of ten, but about one magnetic run in fifty ended in another state."}}, "run_times": {"relaxation_and_ground_state": ["The learned potential PET-MAD, first guess at the structure, which DFT may not use (5 atoms): 11 s on 4 vCPUs (AMD EPYC).", "Our DFT code, r²SCAN+rVV10 single point, 4 runs (5 atoms): from 6 s (243 k-points, light settings) to 16 s (800 k-points) on 4 vCPUs (AMD EPYC), summing to 39 s.", "Our DFT code, r²SCAN+rVV10 relaxation (5 atoms, 400 k-points, 6 steps): 19 s on 4 vCPUs (AMD EPYC).", "Our DFT code, r²SCAN+rVV10 single point with band energies (5 atoms, 400 k-points, bands at 172 k-points): 21 s on 4 vCPUs (AMD EPYC).", "Our DFT code, r²SCAN+rVV10 single point with density of states (5 atoms, 147 k-points, 1,176-point k-mesh for the density of states): 18 s on 4 vCPUs (AMD EPYC).", "Our DFT code, r²SCAN+rVV10+SOC single point with density of states (5 atoms, 147 k-points, 1,176-point k-mesh for the density of states): 15 s on 16 vCPUs (Intel Xeon).", "Together these used 11 vCPU-minutes."]}}